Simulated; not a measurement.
{"formula": "TaNbFe4", "space_group": "F-43m", "property": "plasma frequency and Fermi velocity", "method": {"name": "r²SCAN", "program": "The DFT code and BoltzTraP2 26.3.1", "known_error": "In our tests on 28 metals, its plasma frequencies missed the measured ones by 13% in the median and were mostly too high, most of all in the magnets Fe and FeSn, at 1.7 and 2.6 times the measured."}, "notes": ["BoltzTraP2 interpolated the bands from 104 irreducible k-points. The sums over the Fermi surface are at 300 K, without spin–orbit coupling. The plasma frequency is Drude's, unscreened. All electrons are taken to have one mean free path λ, which isn't calculated. Correlations that make electrons heavier are left out.", "These are the figures of the magnetic order that is given, and can change much with that order.", "The remaining notes are on the crystal's structure and ground state.", "r²SCAN puts the magnetic metals Cr, Fe and Co too low in energy beside many of their compounds, so one that has been made can seem unstable, most of all where that element is among its competing phases.", "r²SCAN can give a metal moments that are too large, or that the real one lacks, and can choose the wrong order."], "values": {"plasma_frequency_eV": 4.14, "rms_fermi_velocity_1e5_m_per_s": 2.92, "resistivity_times_mean_free_path_1e-16_ohm_m2": 9.04, "spin_polarisation_of_current_percent": 12}, "structure": {"cell": {"a": 6.874}, "sites": [["Ta", "4a", 0, 0, 0], ["Nb", "4c", 0.25, 0.25, 0.25], ["Fe", "16e", 0.6249, 0.6249, 0.6249]], "relaxed_in": "r²SCAN", "starting_structure": "a calculated one from the Alexandria database"}, "ground_state": {"method": "r²SCAN", "program": "dft", "energy_above_hull_meV_per_atom": 6, "magnetic_order": "ferromagnetic"}, "notes_on_the_results": {"notes": ["The mean plasma frequency is 3.10 eV for the majority spin and 2.74 eV for the minority spin, which add in squares. In these sums the two spins have 0.76 and 0.28 states per eV and atom, with root-mean-square velocities of 2.56 and 3.71 × 10⁵ m/s. With one relaxation time, the current's spin polarisation is 12%, in favour of the majority spin."]}, "run_times": {"this_property": ["r²SCAN single point with band energies, 2 runs (6 atoms, 10×10×10 k-mesh, spin-polarised): 19 s (bands at 45 k-points) and 25 s (bands at 104 k-points) on 4 vCPUs (AMD EPYC).", "r²SCAN single point with band energies (6 atoms, 10×10×10 k-mesh, bands at 320 k-points, spin-polarised): 21 s on 16 vCPUs (AMD EPYC).", "BoltzTraP2, band interpolation and Boltzmann transport, 2 runs (6 atoms, 11 bands): 6 s (45 irreducible k-points) and 7 s (104 irreducible k-points) on 4 vCPUs (AMD EPYC).", "Together these used 9.4 vCPU-minutes."]}}